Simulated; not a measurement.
{"formula": "CoNi5Pd12", "space_group": "Cmmm", "property": "relaxed structure and formation energy", "method": {"name": "r²SCAN", "program": "dft", "known_error": "On magnetic metals in our tests, it missed measured formation enthalpies by 0.08 eV per atom and volumes by 2% on average. Its competing phases and elements may have used any of our builds. Put on one zero, their energies agreed within 0.13 meV per atom in nine of ten, but about one magnetic run in fifty ended in another state."}, "notes": ["A learned potential took the relaxation's first steps, and DFT finished it. No distortion of lower symmetry was looked for, except any that an order of spins or orbitals brings, so the crystal may be unstable against one.", "The hull is built from a list of measured and predicted phases of these elements, in the same method. Most of those were relaxed by a learned potential and then loosely by DFT, which in a few left the potential's cell as it was.", "In our tests the cohesive energies of 22 transition metals missed by 0.4 eV per atom on average, and a compound carries its elements' errors in proportion.", "The states at the Fermi level are averaged over about 0.1 eV.", "A label such as Ni1 counts that element's sites, in the structure's order.", "The formation energy is relative to ferromagnetic fcc Co (lower in r²SCAN than its usual form), ferromagnetic fcc Ni and fcc Pd (ferromagnetic in r²SCAN, unlike the real metal; the moments lower that metal by about 10 meV per Pd atom).", "Our list of phases has no other structure of this formula, so none was compared.", "r²SCAN puts the magnetic metals Cr, Fe and Co too low in energy beside many of their compounds, so one that has been made can seem unstable, most of all where that element is among its competing phases. In our tests, the formation energies of CoSb, Co₂P, Zr₂Co, HfCo₂, FeGe, FeSi and Cr₃Si lay about 0.1 to 0.2 eV per atom above measured ones, but those of Pt's alloys with Cr or Fe (CrPt₃, FePt, FePt₃ and Fe₃Pt) lay about as far below.", "r²SCAN can give a metal moments that are too large, or that the real one lacks, and can choose the wrong order."], "values": {"formation_energy_eV_per_atom": -0.018, "energy_above_hull_meV_per_atom": 4, "cohesive_energy_eV_per_atom": 4.31, "band_gap_eV": 0.0, "states_at_fermi_level_per_eV_per_atom": 0.82, "unenhanced_sommerfeld_coefficient_mJ_per_K2_per_mol_of_atoms": 1.92, "density_g_per_cm3": 11.0, "volume_Å3_per_atom": 13.66, "magnetic_order": "ferromagnetic", "kind_of_order_is_decided_in_this_method": true, "net_moment_μB_per_formula_unit": 10.9, "dimensions_of_bonding": 3, "is_polar": false, "nearest_neighbours_Å": {"Ni–Pd": 2.57, "Co–Pd": 2.59}, "neighbours": {"Co": "8 Pd at 2.59 Å and 4 Ni at 2.74 Å [cuboctahedron]", "Ni1 and Ni2": "8 Pd at 2.57 to 2.58 Å and 4 Ni at 2.74 to 2.76 Å [cuboctahedron]", "Ni3": "8 Pd at 2.58 Å, 2 Co at 2.74 Å and 2 Ni at 2.76 Å [cuboctahedron]", "Pd1 and Pd4": "4 Ni at 2.57 to 2.58 Å and 8 Pd at 2.74 to 2.82 Å [cuboctahedron]", "Pd2": "2 Ni at 2.58 Å, 2 Co at 2.59 Å and 8 Pd (4 at 2.75 and 4 at 2.81 Å) [cuboctahedron]", "Pd3": "3 Ni at 2.58 Å, 1 Co at 2.59 Å and 8 Pd at 2.74 to 2.82 Å [cuboctahedron]"}, "shortest_distances_of_other_pairs_Å": {"Co–Co": 3.88}, "lowest_mixture_of_other_formulas": [{"formula": "NiPd3", "space_group": "P4/mmm", "share_of_atoms": 0.889, "formation_energy_eV_per_atom": -0.023, "structure_is_by_analogy": true}, {"formula": "CoNi", "space_group": "Pmma", "share_of_atoms": 0.111, "formation_energy_eV_per_atom": -0.024, "structure_is_from": "our own calculations"}], "energy_above_that_mixture_meV_per_atom": 4}, "structure": {"cell": {"a": 10.866, "b": 11.654, "c": 3.884}, "sites": [["Co", "2a", 0, 0, 0], ["Ni", "2c", 0.5, 0, 0.5], ["Ni", "4i", 0, 0.334, 0], ["Ni", "4j", 0, 0.166, 0.5], ["Pd", "4g", 0.3437, 0, 0], ["Pd", "4h", 0.1572, 0, 0.5], ["Pd", "8p", 0.1566, 0.1674, 0], ["Pd", "8q", 0.1559, 0.3334, 0.5]], "relaxed_in": "r²SCAN", "before_relaxation": {"source": "a guess, made by putting other elements into another crystal's structure, and relaxing or resizing it with learned potentials", "space_group": "Cmmm", "cell": {"a": 10.991, "b": 11.613, "c": 3.871}, "sites": [["Co", "2a", 0, 0, 0], ["Ni", "2c", 0.5, 0, 0.5], ["Ni", "4i", 0, 0.3334, 0], ["Ni", "4j", 0, 0.1665, 0.5], ["Pd", "4g", 0.3434, 0, 0], ["Pd", "4h", 0.1577, 0, 0.5], ["Pd", "8p", 0.1574, 0.1668, 0], ["Pd", "8q", 0.1573, 0.3334, 0.5]]}}, "notes_on_the_results": {"notes": ["The relaxed crystal is itself among the listed phases, one built by analogy with a form of FeNi₅Pd₁₂."]}, "run_times": {"relaxation_and_ground_state": ["The learned potential PET-OMat, first guess at the structure, which DFT may not use (18 atoms): 11 s on 4 vCPUs (AMD EPYC).", "r²SCAN single point, 2 runs (18 atoms): 34 s (40 k-points, spin-polarised) and 38 s (180 k-points, light settings) on 4 vCPUs (Intel Xeon).", "r²SCAN single point, 33 runs (spin-polarised): from 13 s (18 atoms, 180 k-points, light settings) to 10 min (72 atoms, 216 k-points) on 16 vCPUs, summing to 44 min.", "r²SCAN relaxation, 5 runs (spin-polarised): from 23 s (18 atoms, 160 k-points, 5 steps) to 2.8 min (72 atoms, 40 k-points, 5 steps) on 16 vCPUs (AMD EPYC), summing to 7.6 min.", "r²SCAN single point, 5 runs (spin-polarised, light settings): from 76 s (18 atoms, 180 k-points) to 47 min (36 atoms, 96 k-points) on 16 vCPUs, summing to 65 min.", "r²SCAN single point, with its SCF unconverged, 2 runs (36 atoms, 96 k-points, spin-polarised, light settings): 5.5 to 5.7 min each on 16 vCPUs (AMD EPYC).", "r²SCAN single point with band energies (18 atoms, 864 k-points, bands at 166 k-points, spin-polarised): 4.3 min on 16 vCPUs (Intel Xeon).", "Together these used 35 vCPU-hours."]}}